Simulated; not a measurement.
{"material": "amorphous SiO₂/largely crystalline HfO₂ with an oxide layer of 50% Mg and 50% Sr", "family": "dipole layers between amorphous silica and largely crystalline hafnia", "design": {"dopant": "Mg", "codopant": "Sr", "share": 50}, "added_cations_1e14_per_cm2": {"Mg": 3.63, "Sr": 3.63}, "method": "Learned potentials made this structure. NEP89 quenched the two films, and PET-MAD relaxed them, and then, with every mass set to 25 u, melted the middle of the stack at 5000 K, held it at 3200 K for 4.5 ps, cooled it to 1400 K in 9 ps and then to 100 K, and relaxed it. r²SCAN at 500 eV (PAW, Γ point, dipole correction) then relaxed it for up to 12 steps, towards 0.12 eV/Å. Atoms tagged 0 stayed where the potentials put them, and those tagged 2 moved as one body. The undoped stacks' and crystalline oxides' values were calculated beforehand in the DFT code, with the same PAW files. A threshold shift is the vacuum step of a blank, which is the same stack with a layer of HfO₂, less this stack's.", "check_against_measurements": "This method missed its check: for six elements, differences between mean shifts were 0.32 V off, where 0.25 was allowed and predicting no change gives 0.44. That supports a large change's direction, and not its size. The other quantities are unchecked. Measured with Sr alone, in other stacks: the most negative of five caps of unknown dose (Kirsch et al., Applied Physics Letters, 2008), whose shifts were 0.25 to 0.6 V in size (Sivasubramani et al., VLSI Symposium 2007).", "limits": "There is no silicon channel, gate metal or fixed charge, and the layer was put at the interface by hand. The potentials have no explicit long-range electrostatics. PET-MAD's energies favour large dipoles more than r²SCAN's do, so it probably exaggerates differences between layers. The slab's free faces can set its gap. The melt's height is fixed by an assumed volume for each oxide, which the added thickness mostly repeats.", "note": "This is one small glass. Its step scatters from glass to glass by 0.6 to 1.2 V, depending on the layer, so only the mean of many is a prediction. A state's shares are as the DFT code divides it among the atoms, and another division would give other shares.", "zero_of_the_shifts": "The blank only adds HfO₂ to HfO₂, which should shift nothing, yet its vacuum step lies 0.26 ± 0.05 V from that of the stack with no layer, for an unknown cause. So the zero of these shifts is unsure by about that much, and those from the blank were mostly more negative than the measured ones.", "threshold_shift_of_all_cells_V": {"mean": -0.717, "standard_error": 0.08, "cells": 128, "mean_from_the_stack_with_no_layer": -0.452}, "r2SCAN": {"vacuum_step_hafnia_less_silica_eV": 0.258, "slab_gap_eV": 3.293, "highest_filled_state_shares": {"O": 0.93, "Si": 0.0, "Hf": 0.04, "Sr": 0.02, "Mg": 0.0}, "lowest_empty_state_shares": {"O": 0.64, "Si": 0.28, "Hf": 0.01, "Sr": 0.05, "Mg": 0.02}, "threshold_shift_V": -1.72, "largest_force_left_eV_per_angstrom": 0.047, "dopants": {"Mg": {"effective_coordination_number": 4.0, "oxygen_bond_angstrom": 2.014, "share_of_its_oxygens_on_Si": 0.5, "share_of_its_oxygens_on_Hf": 0.57}, "Sr": {"effective_coordination_number": 4.81, "oxygen_bond_angstrom": 2.518, "share_of_its_oxygens_on_Si": 0.44, "share_of_its_oxygens_on_Hf": 0.67}}, "Si_O_Si_bridges": 43, "oxygens_on_one_Si": 10, "O_O_bonds": 0}, "structure_from_the_learned_potentials": {"cell_angstrom": [10.5, 10.5, 29.0], "elements": "O Si O O O O O O O O O O O Si Si Si O O Si Si O O O O Si Si O Si Si O Si O Si O O O O Si O Si Si O O O Si O O O O O Si O O O O O O O Si O Si O Si O O Si Si Si Si O O O Hf O O Hf Hf O O O O O O O O O O O O Hf O O O Hf O Hf O O O O O O Hf O Hf O O Hf Hf Hf O O Hf O O O Hf Hf O O O O Hf O Hf Hf O Hf O Hf O Hf O O Hf Hf O O O Hf O O O Hf O O O O Sr Mg Sr O Sr Mg Mg O Sr O O Mg", "tags": "0110011100010000110011011111000110010011100000101001011000011110001100111112112222211121222111121121222111221121222211221121212211222112221112121111111111111111", "positions_angstrom": [[9.02, 7.674, 6.273], [4.91, 7.413, 13.703], [3.18, 6.615, 10.842], [6.569, 7.898, 8.882], [5.704, 0.952, 7.924], [10.17, 0.574, 14.976], [4.338, 6.076, 12.966], [3.749, 1.684, 11.826], [7.184, 9.766, 6.335], [5.627, 4.313, 5.707], [6.888, 3.154, 7.591], [2.144, 2.155, 9.398], [9.786, 10.264, 6.232], [10.114, 6.482, 6.611], [3.222, 9.884, 6.553], [6.782, 3.162, 5.963], [9.245, 6.367, 12.83], [3.734, 8.237, 14.392], [4.653, 4.762, 6.972], [9.652, 3.538, 6.247], [5.73, 6.051, 10.601], [0.629, 6.674, 10.911], [3.261, 10.345, 8.105], [5.653, 2.503, 10.013], [4.382, 5.714, 11.417], [1.882, 6.291, 9.958], [2.056, 0.017, 10.71], [9.838, 7.409, 11.71], [9.175, 4.836, 8.869], [6.327, 1.685, 5.472], [5.993, 0.391, 6.4], [7.228, 9.631, 10.753], [2.183, 1.329, 11.756], [0.166, 2.249, 6.106], [3.303, 5.57, 6.548], [1.199, 2.699, 11.568], [5.41, 5.811, 7.938], [2.508, 6.942, 6.965], [6.782, 1.468, 15.017], [6.918, 1.576, 13.429], [7.85, 8.653, 9.618], [2.224, 7.022, 8.557], [3.272, 8.268, 6.472], [9.987, 6.098, 8.203], [8.67, 9.215, 6.763], [1.891, 0.118, 5.931], [8.782, 7.649, 10.483], [4.352, 3.371, 7.809], [0.126, 8.14, 15.831], [10.084, 5.055, 5.8], [0.534, 0.724, 6.635], [10.06, 4.016, 10.083], [1.067, 7.062, 6.253], [5.61, 8.244, 12.462], [6.101, 0.332, 12.723], [8.748, 9.251, 8.385], [8.274, 3.358, 5.391], [9.363, 3.619, 7.83], [5.638, 2.512, 8.397], [6.065, 2.819, 12.665], [6.713, 9.415, 12.31], [10.44, 8.714, 12.444], [1.165, 3.342, 10.033], [4.597, 10.316, 5.832], [0.81, 0.624, 8.264], [6.348, 6.304, 9.138], [4.953, 2.744, 11.48], [1.199, 1.126, 14.663], [2.168, 0.381, 9.154], [7.698, 5.417, 9.133], [7.898, 9.041, 13.354], [1.93, 4.698, 9.642], [1.774, 4.408, 16.087], [1.759, 8.914, 17.837], [7.214, 8.85, 19.862], [2.047, 0.798, 23.176], [2.234, 10.442, 19.402], [5.311, 6.786, 17.678], [3.796, 7.196, 23.608], [3.796, 10.003, 23.548], [7.295, 10.005, 23.556], [7.298, 1.947, 23.607], [3.797, 4.754, 23.554], [9.15, 7.581, 18.557], [7.458, 3.914, 19.961], [1.38, 5.936, 17.632], [9.037, 4.801, 21.6], [3.252, 5.306, 15.389], [9.046, 7.522, 21.792], [9.046, 0.8, 23.178], [5.545, 10.049, 21.595], [5.882, 1.516, 17.984], [7.789, 0.754, 19.628], [5.941, 0.063, 19.49], [0.465, 8.871, 20.051], [2.047, 6.048, 23.181], [3.771, 3.633, 19.942], [3.39, 8.8, 19.845], [9.036, 10.049, 21.594], [2.967, 0.813, 17.759], [7.295, 4.756, 23.562], [5.546, 4.8, 21.599], [5.548, 0.799, 23.18], [3.34, 6.099, 19.513], [5.243, 5.295, 19.305], [2.278, 3.409, 17.761], [3.797, 1.944, 23.606], [0.298, 3.385, 22.08], [0.25, 9.912, 16.694], [1.818, 4.54, 19.431], [2.045, 4.796, 21.598], [9.246, 4.87, 17.92], [3.799, 8.634, 22.077], [2.048, 2.27, 21.789], [5.547, 7.521, 21.795], [2.044, 10.045, 21.593], [1.833, 7.443, 19.264], [8.842, 5.592, 19.713], [0.295, 10.004, 23.546], [0.298, 7.196, 23.606], [8.057, 7.042, 16.23], [0.211, 0.442, 18.617], [0.298, 8.633, 22.076], [1.951, 0.055, 15.586], [7.297, 3.39, 22.083], [7.052, 7.754, 17.908], [7.298, 7.198, 23.609], [3.798, 3.385, 22.08], [0.306, 3.399, 19.99], [9.124, 9.688, 19.391], [0.299, 1.945, 23.605], [9.046, 6.05, 23.184], [5.549, 2.272, 21.794], [7.002, 6.369, 19.451], [9.902, 6.459, 16.798], [5.548, 6.049, 23.184], [9.047, 2.273, 21.792], [0.296, 4.754, 23.551], [5.066, 4.177, 17.68], [4.105, 2.366, 18.335], [6.008, 9.503, 17.642], [2.047, 7.519, 21.791], [4.07, 0.966, 19.904], [7.296, 8.639, 22.08], [8.485, 1.634, 12.957], [1.522, 0.744, 13.102], [0.457, 6.107, 19.967], [8.716, 9.991, 17.304], [9.826, 3.784, 13.13], [7.892, 7.256, 14.247], [8.969, 2.521, 18.663], [5.997, 6.81, 14.727], [3.821, 9.275, 16.547], [9.44, 10.29, 13.261], [6.993, 0.487, 16.646], [4.134, 4.13, 11.336], [1.545, 7.398, 13.949], [0.138, 5.314, 15.247], [1.31, 2.724, 14.875], [5.015, 5.59, 16.157]]}, "structure_after_r2SCAN": {"cell_angstrom": [10.5, 10.5, 29.0], "elements": "O Si O O O O O O O O O O O Si Si Si O O Si Si O O O O Si Si O Si Si O Si O Si O O O O Si O Si Si O O O Si O O O O O Si O O O O O O O Si O Si O Si O O Si Si Si Si O O O Hf O O Hf Hf O O O O O O O O O O O O Hf O O O Hf O Hf O O O O O O Hf O Hf O O Hf Hf Hf O O Hf O O O Hf Hf O O O O Hf O Hf Hf O Hf O Hf O Hf O O Hf Hf O O O Hf O O O Hf O O O O Sr Mg Sr O Sr Mg Mg O Sr O O Mg", "tags": "0110011100010000110011011111000110010011100000101001011000011110001100111112112222211121222111121121222111221121222211221121212211222112221112121111111111111111", "positions_angstrom": [[9.02, 7.674, 6.273], [5.236, 7.496, 13.647], [3.166, 6.575, 10.902], [6.569, 7.898, 8.882], [5.704, 0.952, 7.924], [10.49, 0.783, 14.997], [4.5, 6.224, 12.951], [3.856, 1.697, 11.813], [7.184, 9.766, 6.335], [5.627, 4.313, 5.707], [6.888, 3.154, 7.591], [2.158, 2.146, 9.383], [9.786, 10.264, 6.232], [10.114, 6.482, 6.611], [3.222, 9.884, 6.553], [6.782, 3.162, 5.963], [9.393, 6.457, 12.806], [4.108, 8.376, 14.341], [4.653, 4.762, 6.972], [9.652, 3.538, 6.247], [5.732, 6.041, 10.582], [0.64, 6.666, 10.826], [3.261, 10.345, 8.105], [5.684, 2.555, 10.006], [4.427, 5.73, 11.455], [1.914, 6.268, 9.942], [2.142, 0.035, 10.708], [9.934, 7.477, 11.659], [9.175, 4.836, 8.869], [6.327, 1.685, 5.472], [5.993, 0.391, 6.4], [7.352, 9.742, 10.683], [2.284, 1.393, 11.7], [0.166, 2.249, 6.106], [3.303, 5.57, 6.548], [1.31, 2.774, 11.547], [5.41, 5.811, 7.938], [2.508, 6.942, 6.965], [7.032, 1.512, 14.957], [7.132, 1.662, 13.37], [7.866, 8.656, 9.613], [2.224, 7.022, 8.557], [3.272, 8.268, 6.472], [9.987, 6.098, 8.203], [8.67, 9.215, 6.763], [1.891, 0.118, 5.931], [8.793, 7.659, 10.49], [4.352, 3.371, 7.809], [0.731, 8.362, 15.637], [10.084, 5.055, 5.8], [0.534, 0.724, 6.635], [10.109, 4.026, 10.052], [1.067, 7.062, 6.253], [5.899, 8.299, 12.37], [6.281, 0.419, 12.69], [8.748, 9.251, 8.385], [8.274, 3.358, 5.391], [9.363, 3.619, 7.83], [5.638, 2.512, 8.397], [6.204, 2.877, 12.637], [6.939, 9.526, 12.266], [10.607, 8.794, 12.297], [1.196, 3.361, 10.008], [4.597, 10.316, 5.832], [0.81, 0.624, 8.264], [6.348, 6.304, 9.138], [5.047, 2.781, 11.508], [1.468, 1.373, 14.59], [2.168, 0.381, 9.154], [7.698, 5.417, 9.133], [8.157, 9.211, 13.29], [1.987, 4.69, 9.582], [2.385, 4.604, 15.979], [2.499, 9.15, 17.62], [7.964, 9.041, 19.721], [2.841, 1.016, 23.026], [2.998, 10.648, 19.26], [6.065, 6.947, 17.586], [4.59, 7.415, 23.458], [4.59, 10.222, 23.398], [8.089, 10.224, 23.406], [8.092, 2.165, 23.457], [4.591, 4.973, 23.404], [9.912, 7.736, 18.37], [8.279, 4.101, 19.806], [2.083, 6.181, 17.382], [9.831, 5.019, 21.45], [3.983, 5.203, 15.296], [9.839, 7.741, 21.642], [9.84, 1.019, 23.028], [6.339, 10.267, 21.445], [6.638, 1.714, 17.88], [8.538, 0.942, 19.51], [6.679, 0.264, 19.362], [1.251, 9.069, 19.882], [2.841, 6.267, 23.031], [4.554, 3.854, 19.798], [4.141, 9.019, 19.659], [9.83, 10.268, 21.444], [3.701, 1.054, 17.6], [8.088, 4.975, 23.412], [6.34, 5.019, 21.449], [6.342, 1.018, 23.03], [4.085, 6.304, 19.307], [6.018, 5.501, 19.182], [3.0, 3.62, 17.622], [4.59, 2.163, 23.456], [1.091, 3.604, 21.93], [0.874, 10.071, 16.606], [2.597, 4.75, 19.302], [2.838, 5.015, 21.448], [10.022, 5.029, 17.707], [4.592, 8.853, 21.927], [2.841, 2.488, 21.639], [6.341, 7.74, 21.645], [2.838, 10.264, 21.443], [2.599, 7.66, 19.026], [9.641, 5.75, 19.538], [1.088, 10.223, 23.396], [1.091, 7.415, 23.456], [8.655, 7.188, 16.079], [0.902, 0.625, 18.469], [1.091, 8.852, 21.926], [2.397, 0.416, 15.464], [8.091, 3.608, 21.933], [7.761, 7.96, 17.811], [8.092, 7.417, 23.459], [4.591, 3.604, 21.93], [1.059, 3.63, 19.841], [9.861, 9.878, 19.297], [1.092, 2.164, 23.455], [9.839, 6.269, 23.034], [6.343, 2.491, 21.644], [7.796, 6.549, 19.323], [10.548, 6.672, 16.603], [6.342, 6.268, 23.034], [9.841, 2.492, 21.642], [1.089, 4.973, 23.401], [5.863, 4.35, 17.573], [4.861, 2.579, 18.196], [6.65, 9.677, 17.531], [2.84, 7.738, 21.641], [4.8, 1.18, 19.765], [8.09, 8.858, 21.93], [8.691, 1.745, 12.89], [1.592, 0.825, 13.036], [1.253, 6.307, 19.768], [9.344, 10.087, 17.228], [10.135, 4.004, 13.26], [8.242, 7.413, 14.183], [9.746, 2.692, 18.533], [6.39, 6.905, 14.597], [4.495, 9.756, 16.24], [9.742, 10.455, 13.226], [7.674, 0.638, 16.554], [4.181, 4.149, 11.434], [1.934, 7.592, 13.701], [0.801, 5.595, 14.999], [1.597, 2.968, 14.724], [5.653, 5.726, 16.115]]}, "run_times": ["melt and quench of 2 cells with the learned potential PET-MAD, 64 runs (160 atoms): 1,977 to 6,755 s each on 4 vCPUs (AMD EPYC, Intel Xeon).", "r²SCAN relaxation, 128 runs (160 atoms): 87 to 1,146 s each on 16 vCPUs (AMD EPYC, Intel Xeon).", "HSE06 single point, 4 runs (160 atoms): 406 to 487 s each on 16 vCPUs (AMD EPYC)."]}